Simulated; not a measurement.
{"formula": "TbCd2", "space_group": "P6/mmm", "property": "pair of antisites", "of": {"defect": "Cd and Tb on each other's sites", "charge": 0}, "method": {"name": "r²SCAN supercell, relaxed in a fixed cell", "program": "our DFT code", "known_error": "It wasn't checked against measurement; in our tests larger cells changed it by up to 0.52 eV, and may change it by more where the two atoms aren't neighbours or leave their sites."}, "notes": ["Two nearby atoms of unlike elements, from among Cd and Tb, were exchanged in a ferromagnetic supercell of 48 atoms that repeats every 9.8 Å, and all atoms were relaxed in the fixed cell.", "The remaining notes are on the crystal's structure and ground state.", "Tb is calculated as trivalent, with its 4f electrons held in the core, so their moment and levels are left out. Its PAW file is pslibrary's, regenerated with an added f projector that was set by agreement with VASP."], "caution": "Some of these results are doubtful; see the notes after them.", "values": {"energy_to_exchange_two_nearby_atoms_eV": 1.62}, "structure": {"cell": {"a": 4.907, "c": 3.49}, "sites": [["Tb", "1a", 0, 0, 0], ["Cd", "2d", "1/3", "2/3", 0.5]], "relaxed_in": "r²SCAN", "starting_structure": "a measured one from the Crystallography Open Database"}, "ground_state": {"method": "r²SCAN", "program": "our DFT code", "energy_above_hull_meV_per_atom": 0, "magnetic_order_without_4f_moments": "ferromagnetic", "kind_of_order_is_decided_in_this_method": false}, "notes_on_the_results": {"notes": ["The pair is Cd–Tb (3.33 Å), whose exchange takes 1.62 eV.", "The mean distance to the atoms that were nearest to each site goes from 2.83 to 3.01 Å with Tb on Cd's site (3 Cd) and from 3.35 to 3.40 Å with Cd on Tb's site (3 Tb and 11 Cd, which end at 3.01 to 4.09 Å). Those atoms are each site's nearest before the swap, and needn't be so afterwards. The distances that shorten by 0.4 Å or more, to under 3.6 Å, are 1 Cd–Tb from 3.49 to 3.06 Å, 2 Cd–Tb from 4.49 to 3.51 Å and 1 Cd–Cd from 3.49 to 3.05 Å. One Tb atom moves by 0.9 Å.", "It changes the crystal's net moment by −2.75 μB. The supercell loses most of its net moment, so a lone defect's effect on the moment may be very different.", "The swap is set against the supercell relaxed without it, which lies 0.02 eV above the undistorted crystal. A learned potential (PET-OMat) gave DFT its first guess, and found no other low minimum by pushing the atoms around this pair, leaving aside any in which it goes back.", "The remaining notes are on the crystal's structure and ground state.", "The magnetic order is undecided, since the lowest states are too close to rank with confidence. DFT often gives a metal weak moments, outside its 4f shells, that the real one lacks, so this one's may not be real. In the real crystal, ordered 4f spins can induce such weak moments, and set their order."]}, "run_times": {"this_property": ["The learned potential PET-OMat, relaxations of a supercell with an antisite pair (48 atoms, 1 defect position): 41 s on 16 vCPUs (AMD EPYC).", "Our DFT code, r²SCAN relaxation in a fixed cell, 4 runs (48 atoms, 18 k-points, spin-polarised): from 3.6 min (4 steps) to 5.4 min (5 steps) on 16 vCPUs (AMD EPYC), summing to 18 min.", "Our DFT code, r²SCAN single point, 3 runs (3 atoms, spin-polarised): from 9 s (288 k-points) to 26 s (2,880 k-points) on 4 vCPUs (AMD EPYC), summing to 44 s.", "Our DFT code, r²SCAN single point, 2 runs (48 atoms, 180 k-points): 4.9 min each on 16 vCPUs (AMD EPYC).", "Together these used 7.5 vCPU-hours.", "Its runs, timed or not, include those on the perfect crystal."]}}